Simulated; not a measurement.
{"formula": "In2TeO6", "space_group": "P321", "property": "pair of antisites", "of": {"defect": "In and Te on each other's sites", "charge": 0}, "method": {"name": "r²SCAN supercell, relaxed in a fixed cell", "program": "dft", "known_error": "It wasn't checked against measurement; in our tests larger cells changed it by up to 0.52 eV, and may change it by more where the two atoms aren't neighbours or leave their sites."}, "notes": ["Two nearby atoms of unlike elements, from among In and Te, were exchanged in a supercell of 81 atoms that repeats every 10.2 Å, and all atoms were relaxed in the fixed cell.", "Only the neutral defect was calculated, though in a crystal with a gap a charged one may cost less.", "An element's sites are numbered in the order in which the structure lists them.", "The values leave out spin–orbit coupling.", "The remaining notes are on the crystal's structure and ground state.", "The gap of an oxide of Zn, Cd, In or tetravalent Sn in r²SCAN is often half the real one."], "values": {"energy_to_exchange_two_nearby_atoms_eV": 3.29}, "structure": {"cell": {"a": 8.923, "c": 4.845}, "sites": [["In", "3e", 0.3698, 0, 0], ["In", "3f", 0.7065, 0, 0.5], ["Te", "1a", 0, 0, 0], ["Te", "2d", "1/3", "2/3", 0.4913], ["O", "6g", 0.0864, 0.2059, 0.2194], ["O", "6g", 0.1285, 0.5887, 0.2677], ["O", "6g", 0.2206, 0.46, 0.7148]], "relaxed_in": "r²SCAN", "starting_structure": "a calculated one from the Materials Project"}, "ground_state": {"method": "r²SCAN", "program": "dft", "energy_above_hull_meV_per_atom": 0, "magnetic_order": "none"}, "notes_on_the_results": {"notes": ["The cheapest pair is In2–Te2 (3.17 Å), whose exchange takes 3.29 eV.", "The mean distance to the atoms that were nearest to each site goes from 2.16 to 1.95 Å with Te on In2's site (6 O) and from 1.93 to 2.14 Å with In on Te2's site (6 O, which end at 2.08 to 2.24 Å). The distances that shorten by 0.4 Å or more, to under 3.6 Å, are 2 O–O from 3.29 to 2.83 Å.", "The crystal's gap in r²SCAN is 2.05 eV, and the swap leaves 10.0 electrons in it, about 0.5 eV above the valence band. Further filled levels lie up to about 0.1 eV above the valence band.", "A learned potential (PET-OMat) gave DFT its first guesses, and found no other low minimum by pushing the atoms around this pair, leaving aside any in which it goes back. Also relaxed: In1–Te1 (3.30 Å), 0.63 eV higher; In2–Te1 (3.57 Å), 0.90 eV higher. Further pairs were relaxed only with that potential, which puts In1–Te2 (3.69 Å) and In1–Te2 (3.75 Å) higher, though it can misrank them.", "The remaining notes are on the crystal's structure and ground state.", "An estimate puts this formula's other structure higher. It rests on a stored DFT result in the DFT code's r²SCAN+rVV10, shifted by a fit to the scale of the DFT code's r²SCAN. Only the shift depends on a structure that a learned potential relaxed."]}, "run_times": {"this_property": ["The learned potential PET-OMat, relaxations of a supercell with an antisite pair (81 atoms, 5 defect positions): 84 s on 16 vCPUs (AMD EPYC).", "r²SCAN relaxation in a fixed cell, 4 runs (81 atoms, 2×2×2 k-mesh, 5 steps): 30 to 45 s each on 16 vCPUs (AMD EPYC), summing to 2.5 min.", "r²SCAN single point, 7 runs (81 atoms): from 39 s (2×2×2 k-mesh, spin-polarised) to 60 s (3×3×3 k-mesh) on 16 vCPUs, summing to 5.2 min.", "r²SCAN single point, 2 runs (27 atoms): 10 s (24 k-points) and 21 s (81 k-points) on 4 vCPUs.", "Together these used 2.5 vCPU-hours.", "Its runs, timed or not, include those on the perfect crystal."]}}